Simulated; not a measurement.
{"formula": "BaMgSi", "space_group": "P4/nmm", "property": "Seebeck coefficient against doping and temperature", "of": {"carriers": "holes"}, "method": {"name": "Boltzmann equation at a constant relaxation time, on HSE06's bands with spin–orbit coupling, as our own script fitted them to its levels and r²SCAN's", "program": "The DFT code and BoltzTraP2 26.3.1", "known_error": "In our tests on five undoped semimetals at 300 K, it had the wrong sign in two, and missed the measured coefficients by 8 to 79 μV/K, while it gave another, Fe₂VAl, a false gap of about 1 eV. In later tests with the DFT code on ScAs and WSi₂, whose bands overlap by over 1 eV, it had the right signs, and missed their small coefficients by up to 7 μV/K. Our only test on a doped crystal whose bands overlap by over 0.1 eV in r²SCAN was Cu₃SbSe₄, which is really a semiconductor, and there it missed measured coefficients by up to 370 μV/K."}, "notes": ["BoltzTraP2 interpolated the bands from 442 k-points that symmetry leaves distinct, and misses further points near the edges by about 2 meV.", "Each mass is that of one parabolic band with as many holes and the same conductivity or Seebeck coefficient. Those are of the holes alone, and count the undoped crystal's own among them.", "The values without an axis are for grains of all orientations side by side.", "While one sign of carrier conducts, the coefficient depends on how the relaxation time changes with energy, and not on its length. The second set of values has scattering in proportion to the density of states, which in doped crystals missed measurements by more, nearly always falling short, and sometimes had the wrong sign. Among undoped semimetals it had the measured sign in CoSi, NbP, NbAs, TaAs and ScAs, but on r²SCAN's bands not in Fe₂VAl.", "Doping only moves the Fermi level in the static crystal's bands, which is crude at 10²¹ per cm³. Phonon drag and polarons are left out, and whether the crystal can be so doped or so heated isn't calculated."], "caution": "Some of these results are doubtful; see the notes after them.", "values": {"net_doping_per_cm3": [1e+18, 1e+19, 1e+20, 1e+21], "seebeck_coefficient_microvolt_per_K": {"300 K": [14, 14, 18, 24], "600 K": [23, 24, 32, 36], "900 K": [28, 30, 40, 49]}, "seebeck_coefficient_with_scattering_by_density_of_states_microvolt_per_K": {"300 K": [3, 3, 7, 6], "600 K": [-3, -2, 7, 6], "900 K": [-10, -9, -1, 3]}, "seebeck_coefficient_by_axis_microvolt_per_K": {"a": {"300 K": [17, 17, 21, 26], "600 K": [29, 30, 38, 39], "900 K": [36, 38, 48, 51]}, "c": {"300 K": [-6, -5, -5, -18], "600 K": [-16, -15, -14, -21], "900 K": [-29, -29, -27, -14]}}, "conductivity_over_relaxation_time_1e18_per_ohm_m_s": {"300 K": [25, 25, 27, 64], "600 K": [26, 27, 29, 63], "900 K": [29, 29, 31, 60]}, "conductivity_over_relaxation_time_by_axis_1e18_per_ohm_m_s": {"a": {"300 K": [32, 33, 36, 93], "600 K": [35, 35, 38, 91], "900 K": [38, 38, 41, 86]}, "c": {"300 K": [10, 10, 9.9, 6.7], "600 K": [10, 10, 10, 7.0], "900 K": [11, 11, 10, 7.5]}}, "undoped_seebeck_coefficient_microvolt_per_K": {"300 K": 14, "600 K": 23, "900 K": 28}, "undoped_seebeck_coefficient_with_scattering_by_density_of_states_microvolt_per_K": {"300 K": 3, "600 K": -3, "900 K": -10}, "undoped_seebeck_coefficient_by_axis_microvolt_per_K": {"a": {"300 K": 17, "600 K": 29, "900 K": 36}, "c": {"300 K": -6, "600 K": -16, "900 K": -29}}, "undoped_conductivity_over_relaxation_time_1e18_per_ohm_m_s": {"300 K": 25, "600 K": 26, "900 K": 29}, "undoped_conductivity_over_relaxation_time_by_axis_1e18_per_ohm_m_s": {"a": {"300 K": 32, "600 K": 35, "900 K": 38}, "c": {"300 K": 10, "600 K": 10, "900 K": 11}}, "undoped_carriers_of_each_sign_per_cm3": {"300 K": 1.5e+20, "600 K": 1.6e+20, "900 K": 1.9e+20}, "fermi_level_below_the_valence_band_top_eV": {"300 K": [0.17, 0.17, 0.21, 0.48], "600 K": [0.16, 0.17, 0.2, 0.48], "900 K": [0.16, 0.16, 0.19, 0.46]}, "conductivity_mass_in_electron_masses": {"300 K": [0.34, 0.34, 0.34, 0.44], "600 K": [0.34, 0.35, 0.35, 0.45], "900 K": [0.36, 0.36, 0.37, 0.49]}, "seebeck_mass_in_electron_masses": {"300 K": [0.57, 0.57, 0.6, 0.81], "600 K": [0.62, 0.62, 0.64, 0.65], "900 K": [0.64, 0.64, 0.66, 0.64]}, "highest_power_factor_over_relaxation_time_1e10_W_per_m_K2_s": {"300 K": 3.8, "600 K": 9.2, "900 K": 15}, "doping_at_that_power_factor_per_cm3": {"300 K": 1e+21, "600 K": 8e+20, "900 K": 8e+20}, "seebeck_coefficient_at_that_power_factor_microvolt_per_K": {"300 K": 24, "600 K": 41, "900 K": 54}, "overlap_of_these_bands_eV": 0.39}, "structure": {"origin_choice": 2, "cell": {"a": 4.651, "c": 7.87}, "sites": [["Ba", "2c", 0.25, 0.25, 0.3381], ["Mg", "2a", 0.75, 0.25, 0], ["Si", "2c", 0.25, 0.25, 0.7976]], "relaxed_in": "r²SCAN", "starting_structure": "a measured one from the Crystallography Open Database"}, "ground_state": {"method": "r²SCAN", "program": "dft", "energy_above_hull_meV_per_atom": 0, "magnetic_order": "none"}, "notes_on_the_results": {"notes": ["The bands are r²SCAN's, corrected by a fit to HSE06's own levels at 56 k-points. Near the edges the fit misses a point that is left out of it by about 12 meV, on average.", "The bands have an overlap of 0.39 eV, against an overlap of 0.40 eV in r²SCAN with spin–orbit coupling. A narrow gap or an overlap can change much with the method, and these results with it.", "Within 0.3 eV of their top, the valence bands have maxima at a point near k = (0.04, 0, 0.5) (one valley) and at Z (one valley, 0.23 eV lower). Here k is in the reciprocal axes of the conventional cell. Valleys with a barrier of under 15 meV between them count as one.", "If the real crystal has a gap, even HSE06 may leave it too narrow or closed, since the structure was relaxed without one, which can move the bonds that set it.", "The undoped crystal's own electrons and holes change the coefficient by 10 μV/K or more up to 10²⁰ per cm³ at 300 K, up to 10²⁰ at 600 K and up to 10²⁰ at 900 K, and the second set's often at heavier doping and lower temperature too. Those values hang on the overlap, and on giving electrons and holes the same relaxation time.", "The undoped values hang on the overlap, and the coefficient above all on the assumption that electrons and holes have the same relaxation time. At 600 and 900 K the two sets disagree even in its sign, so the bands alone don't settle it.", "The highest power factor is sought among the dopings of 10¹⁷ to 10²¹ per cm³ that give the coefficient the carriers' own sign, and leave the Fermi level within 0.5 eV of the overlap. At 300 K it is still rising at one of those limits. At 300, 600 and 900 K its coefficient is under 100 μV/K in size, so the carriers' own conduction of heat would leave a poor thermoelectric.", "The remaining notes are on the crystal's structure and ground state.", "Learned potentials relaxed some other structures of this formula and put them higher, and DFT didn't calculate them, so one may still be lower."]}, "run_times": {"this_property": ["r²SCAN+SOC single point with band energies, 8 runs (6 atoms, 294 k-points): from 8 s (bands at 66 k-points) to 20 s (bands at 128 k-points) on 16 vCPUs (AMD EPYC), summing to 95 s.", "Gaussian-process model of a hybrid's correction to the bands, 4 runs: 1 to 2 s each on 4 vCPUs (AMD EPYC), summing to 7 s.", "HSE06+SOC single point with band energies, 3 runs (6 atoms, 75 k-points, light settings): from 3.6 min (bands at 13 k-points) to 5.1 min (bands at 18 k-points) on 16 vCPUs (AMD EPYC), summing to 13 min.", "BoltzTraP2, band interpolation and Boltzmann transport (6 atoms, 7 bands, 442 irreducible k-points): 11 s on 4 vCPUs (AMD EPYC).", "BoltzTraP2, band interpolation and search for valleys (6 atoms, 7 bands, 442 irreducible k-points): 10 s on 4 vCPUs (AMD EPYC).", "Together these used 3.9 vCPU-hours."]}}